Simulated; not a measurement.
{"material": "amorphous SiO₂/largely crystalline HfO₂ with an oxide layer of 75% Ti and 25% Ga", "family": "dipole layers between amorphous silica and largely crystalline hafnia", "design": {"dopant": "Ga", "codopant": "Ti", "share": 75}, "added_cations_1e14_per_cm2": {"Ga": 1.81, "Ti": 5.44}, "method": "Learned potentials made this structure. NEP89 quenched the two films, and PET-MAD relaxed them, and then, with every mass set to 25 u, melted the middle of the stack at 5000 K, held it at 3200 K for 4.5 ps, cooled it to 1400 K in 9 ps and then to 100 K, and relaxed it. r²SCAN at 500 eV (PAW, Γ point, dipole correction) then relaxed it for up to 12 steps, towards 0.12 eV/Å. Atoms tagged 0 stayed where the potentials put them, and those tagged 2 moved as one body. The undoped stacks' and crystalline oxides' values were calculated beforehand in the DFT code, with the same PAW files. A threshold shift is the vacuum step of a blank, which is the same stack with a layer of HfO₂, less this stack's.", "check_against_measurements": "This method missed its check: for six elements, differences between mean shifts were 0.32 V off, where 0.25 was allowed and predicting no change gives 0.44. That supports a large change's direction, and not its size. The other quantities are unchecked. No measured shift was compared for Ga. Measured with Ti alone, in other stacks: about +0.25 V for 1 nm of its oxide (Maeng et al., Applied Physics Letters 96, 082905, 2010).", "limits": "There is no silicon channel, gate metal or fixed charge, and the layer was put at the interface by hand. The potentials have no explicit long-range electrostatics. PET-MAD's energies favour large dipoles more than r²SCAN's do, so it probably exaggerates differences between layers. The slab's free faces can set its gap. The melt's height is fixed by an assumed volume for each oxide, which the added thickness mostly repeats.", "note": "This is one small glass. Its step scatters from glass to glass by 0.6 to 1.2 V, depending on the layer, so only the mean of many is a prediction. A state's shares are as the DFT code divides it among the atoms, and another division would give other shares.", "zero_of_the_shifts": "The blank only adds HfO₂ to HfO₂, which should shift nothing, yet its vacuum step lies 0.26 ± 0.05 V from that of the stack with no layer, for an unknown cause. So the zero of these shifts is unsure by about that much, and those from the blank were mostly more negative than the measured ones.", "threshold_shift_of_all_cells_V": {"mean": 0.003, "standard_error": 0.065, "cells": 126, "mean_from_the_stack_with_no_layer": 0.259}, "r2SCAN": {"vacuum_step_hafnia_less_silica_eV": -1.008, "slab_gap_eV": 2.965, "highest_filled_state_shares": {"O": 0.95, "Si": 0.0, "Hf": 0.05, "Ti": 0.0, "Ga": 0.0}, "lowest_empty_state_shares": {"O": 0.18, "Si": 0.01, "Hf": 0.01, "Ti": 0.79, "Ga": 0.01}, "threshold_shift_V": -0.287, "largest_force_left_eV_per_angstrom": 0.108, "dopants": {"Ga": {"effective_coordination_number": 3.87, "oxygen_bond_angstrom": 1.863, "share_of_its_oxygens_on_Si": 0.62, "share_of_its_oxygens_on_Hf": 0.25}, "Ti": {"effective_coordination_number": 4.07, "oxygen_bond_angstrom": 1.852, "share_of_its_oxygens_on_Si": 0.18, "share_of_its_oxygens_on_Hf": 0.77}}, "Si_O_Si_bridges": 43, "oxygens_on_one_Si": 10, "O_O_bonds": 0}, "structure_from_the_learned_potentials": {"cell_angstrom": [10.5, 10.5, 29.0], "elements": "O O Si O O O O Si O O O Si O O O Si O Si Si O O O O O O O Si O Si Si O O O Si O O Si O Si O Si O O O O Si O O Si O Si O O O O Si O O Si O O Si Si O O Si Si O Si Si O O O O Hf O O O O O O O O O Hf Hf O Hf Hf O O Hf O Hf O O O Hf O Hf Hf O O O O O O Hf Hf O O O Hf Hf O O Hf O Hf O O Hf O O O Hf O O O O Hf Hf O Hf O O O Hf O O O O Hf Hf Ti Ti Ti O O O O Ti Ga Ti O O O O O Ga O O Ti O O O O", "tags": "10001001100001100100101100100110101011111001100111110011100001001111001122121112221222121112211211212121222122111212121122221221111222112111212111111111111111111111111", "positions_angstrom": [[6.49, 9.138, 10.107], [10.329, 9.98, 5.669], [3.38, 1.358, 6.372], [6.757, 5.049, 8.566], [0.88, 9.272, 10.061], [6.169, 8.656, 5.869], [4.841, 9.188, 8.052], [4.079, 7.514, 10.994], [5.095, 4.493, 13.799], [3.032, 5.545, 5.444], [8.821, 7.913, 5.745], [7.364, 7.682, 6.413], [7.902, 3.769, 6.597], [8.187, 7.239, 10.529], [3.127, 1.958, 10.607], [0.332, 0.782, 6.488], [10.494, 8.426, 7.778], [4.168, 2.075, 9.384], [10.331, 9.633, 8.867], [9.469, 2.91, 8.594], [9.09, 4.045, 10.882], [4.723, 3.605, 9.194], [4.673, 7.784, 12.523], [5.26, 0.886, 9.671], [10.488, 4.592, 6.889], [1.016, 7.548, 5.479], [10.231, 3.541, 9.866], [3.54, 8.05, 6.107], [9.413, 3.357, 7.033], [4.748, 8.882, 13.734], [1.518, 1.401, 12.783], [0.295, 0.471, 8.091], [0.633, 2.494, 10.663], [10.304, 8.426, 6.147], [4.87, 6.342, 10.121], [1.853, 0.997, 6.052], [1.314, 8.218, 11.236], [6.26, 9.129, 14.26], [5.055, 1.391, 14.023], [9.447, 2.717, 15.931], [1.946, 2.449, 11.601], [9.912, 2.078, 6.165], [6.963, 6.157, 6.109], [6.1, 4.395, 11.22], [0.758, 4.705, 9.353], [3.625, 4.202, 6.21], [1.872, 6.428, 7.61], [2.512, 7.146, 10.921], [7.767, 8.407, 9.49], [4.02, 9.05, 10.422], [5.6, 4.885, 9.76], [3.236, 0.099, 17.223], [3.558, 1.579, 7.979], [3.666, 2.724, 5.521], [5.424, 2.214, 12.677], [5.138, 9.778, 9.523], [4.321, 0.009, 13.32], [4.324, 0.111, 5.905], [2.386, 6.914, 6.126], [5.187, 4.408, 6.578], [7.48, 7.823, 8.012], [9.042, 7.166, 11.919], [4.714, 9.126, 6.45], [2.556, 3.998, 7.434], [8.816, 5.78, 12.717], [8.907, 4.184, 12.473], [6.005, 3.741, 12.695], [2.441, 3.776, 12.387], [6.7, 4.818, 6.955], [1.29, 4.928, 7.846], [7.559, 3.581, 13.128], [8.836, 9.63, 9.422], [6.462, 5.569, 23.491], [1.212, 8.323, 21.731], [9.92, 2.927, 18.104], [1.204, 5.595, 21.54], [3.421, 2.879, 17.482], [0.99, 4.636, 17.655], [1.481, 0.159, 15.123], [4.716, 8.325, 21.719], [4.715, 0.35, 21.534], [6.462, 0.319, 23.487], [9.238, 0.448, 14.277], [2.96, 5.57, 23.485], [9.965, 9.443, 22.028], [8.21, 1.606, 23.124], [2.919, 4.15, 19.882], [8.211, 6.855, 23.121], [1.058, 0.288, 19.377], [8.388, 9.667, 17.862], [8.655, 8.418, 12.874], [4.712, 1.608, 23.118], [4.711, 3.073, 21.729], [4.748, 10.373, 19.102], [5.394, 1.78, 18.815], [9.962, 8.008, 23.556], [5.037, 8.393, 18.518], [8.285, 0.344, 19.441], [6.46, 8.01, 23.543], [2.136, 9.112, 16.264], [4.712, 6.86, 23.113], [8.356, 8.442, 15.779], [6.46, 2.76, 23.552], [7.229, 5.274, 15.301], [1.208, 3.071, 21.728], [9.959, 5.566, 23.491], [8.218, 8.32, 21.731], [1.371, 5.778, 16.081], [9.957, 4.19, 22.021], [9.959, 2.758, 23.549], [6.548, 4.44, 19.768], [9.929, 4.282, 19.829], [8.238, 5.565, 19.346], [2.958, 4.191, 22.021], [9.928, 9.582, 19.895], [2.965, 8.009, 23.542], [4.695, 3.683, 18.965], [9.965, 0.317, 23.5], [9.763, 8.219, 17.763], [2.673, 6.901, 19.446], [2.959, 2.759, 23.548], [2.965, 9.442, 22.017], [8.218, 0.344, 21.543], [4.713, 5.595, 21.536], [10.166, 6.757, 19.095], [1.21, 1.606, 23.12], [2.966, 0.318, 23.485], [5.488, 7.105, 16.219], [5.885, 3.449, 16.849], [0.49, 7.676, 16.193], [5.29, 5.164, 15.773], [6.462, 4.191, 22.023], [8.208, 3.066, 21.728], [1.209, 6.857, 23.12], [8.015, 1.859, 17.988], [6.256, 1.308, 15.098], [8.209, 5.594, 21.539], [1.284, 5.503, 19.491], [1.05, 1.7, 17.785], [2.902, 10.022, 19.868], [1.207, 0.348, 21.539], [10.168, 5.385, 15.17], [6.468, 9.442, 22.018], [6.662, 8.465, 17.061], [8.162, 9.412, 14.281], [6.42, 1.711, 17.006], [2.534, 1.761, 16.541], [9.933, 1.615, 19.646], [1.452, 2.84, 15.229], [2.776, 7.208, 16.838], [3.519, 8.724, 14.771], [10.412, 1.931, 14.457], [2.877, 3.629, 14.132], [3.94, 7.003, 18.195], [0.897, 9.442, 17.893], [4.588, 5.343, 17.848], [3.082, 5.102, 15.227], [6.539, 9.91, 19.946], [7.746, 7.178, 18.256], [2.296, 10.404, 13.46], [5.928, 10.384, 17.267], [0.08, 7.224, 11.51], [8.739, 4.508, 15.734], [3.78, 2.077, 14.779], [8.685, 4.592, 17.596], [1.717, 8.994, 12.57], [9.999, 3.284, 13.292]]}, "structure_after_r2SCAN": {"cell_angstrom": [10.5, 10.5, 29.0], "elements": "O O Si O O O O Si O O O Si O O O Si O Si Si O O O O O O O Si O Si Si O O O Si O O Si O Si O Si O O O O Si O O Si O Si O O O O Si O O Si O O Si Si O O Si Si O Si Si O O O O Hf O O O O O O O O O Hf Hf O Hf Hf O O Hf O Hf O O O Hf O Hf Hf O O O O O O Hf Hf O O O Hf Hf O O Hf O Hf O O Hf O O O Hf O O O O Hf Hf O Hf O O O Hf O O O O Hf Hf Ti Ti Ti O O O O Ti Ga Ti O O O O O Ga O O Ti O O O O", "tags": "10001001100001100100101100100110101011111001100111110011100001001111001122121112221222121112211211212121222122111212121122221221111222112111212111111111111111111111111", "positions_angstrom": [[6.502, 9.106, 10.112], [10.329, 9.98, 5.669], [3.38, 1.358, 6.372], [6.757, 5.049, 8.566], [0.894, 9.251, 10.044], [6.169, 8.656, 5.869], [4.841, 9.188, 8.052], [4.102, 7.488, 10.984], [5.018, 4.332, 13.7], [3.032, 5.545, 5.444], [8.821, 7.913, 5.745], [7.364, 7.682, 6.413], [7.902, 3.769, 6.597], [8.201, 7.161, 10.453], [3.165, 1.893, 10.578], [0.332, 0.782, 6.488], [10.494, 8.426, 7.778], [4.204, 2.058, 9.368], [10.331, 9.633, 8.867], [9.469, 2.91, 8.594], [9.087, 3.985, 10.851], [4.723, 3.605, 9.194], [4.723, 7.704, 12.511], [5.306, 0.873, 9.633], [10.488, 4.592, 6.889], [1.016, 7.548, 5.479], [10.251, 3.518, 9.85], [3.54, 8.05, 6.107], [9.413, 3.357, 7.033], [4.766, 8.796, 13.726], [1.543, 1.293, 12.669], [0.295, 0.471, 8.091], [0.649, 2.417, 10.566], [10.304, 8.426, 6.147], [4.896, 6.323, 10.112], [1.853, 0.997, 6.052], [1.32, 8.175, 11.2], [6.237, 9.018, 14.392], [5.078, 1.305, 13.876], [9.419, 2.544, 15.782], [1.944, 2.37, 11.521], [9.912, 2.078, 6.165], [6.963, 6.157, 6.109], [6.16, 4.368, 11.195], [0.764, 4.699, 9.354], [3.625, 4.202, 6.21], [1.872, 6.428, 7.61], [2.537, 7.122, 10.886], [7.779, 8.384, 9.486], [4.048, 9.037, 10.44], [5.618, 4.872, 9.755], [3.091, -0.026, 17.113], [3.558, 1.579, 7.979], [3.666, 2.724, 5.521], [5.504, 2.117, 12.535], [5.158, 9.762, 9.524], [4.418, -0.106, 13.197], [4.324, 0.111, 5.905], [2.386, 6.914, 6.126], [5.187, 4.408, 6.578], [7.48, 7.823, 8.012], [9.052, 7.083, 11.839], [4.714, 9.126, 6.45], [2.556, 3.998, 7.434], [8.841, 5.713, 12.659], [8.93, 4.113, 12.441], [6.029, 3.658, 12.636], [2.387, 3.721, 12.285], [6.7, 4.818, 6.955], [1.29, 4.928, 7.846], [7.574, 3.556, 13.154], [8.843, 9.612, 9.44], [6.318, 5.436, 23.272], [1.068, 8.19, 21.511], [9.82, 2.803, 17.934], [1.059, 5.462, 21.32], [3.38, 2.798, 17.255], [0.902, 4.533, 17.448], [1.432, 0.119, 15.002], [4.571, 8.192, 21.499], [4.57, 0.217, 21.314], [6.318, 0.186, 23.267], [9.249, 0.274, 14.205], [2.815, 5.437, 23.265], [9.82, 9.31, 21.808], [8.066, 1.473, 22.904], [2.771, 4.034, 19.665], [8.066, 6.722, 22.901], [0.922, 0.132, 19.162], [8.219, 9.536, 17.632], [8.604, 8.351, 12.743], [4.568, 1.474, 22.898], [4.566, 2.94, 21.509], [4.604, 10.258, 18.918], [5.255, 1.676, 18.663], [9.817, 7.874, 23.336], [4.903, 8.299, 18.278], [8.154, 0.19, 19.228], [6.315, 7.877, 23.323], [1.999, 8.989, 16.113], [4.567, 6.727, 22.893], [8.357, 8.228, 15.623], [6.315, 2.627, 23.332], [7.108, 5.247, 15.189], [1.063, 2.938, 21.508], [9.814, 5.433, 23.272], [8.073, 8.187, 21.511], [1.253, 5.656, 15.871], [9.813, 4.056, 21.801], [9.814, 2.625, 23.329], [6.422, 4.317, 19.569], [9.812, 4.164, 19.621], [8.098, 5.462, 19.104], [2.814, 4.058, 21.801], [9.783, 9.445, 19.686], [2.821, 7.876, 23.322], [4.581, 3.594, 18.809], [9.821, 0.184, 23.28], [9.582, 8.072, 17.463], [2.517, 6.814, 19.341], [2.815, 2.626, 23.328], [2.82, 9.309, 21.797], [8.073, 0.211, 21.323], [4.568, 5.462, 21.316], [10.013, 6.616, 18.798], [1.066, 1.473, 22.9], [2.822, 0.185, 23.265], [5.316, 7.027, 15.97], [5.825, 3.386, 16.716], [0.412, 7.557, 15.916], [5.172, 5.094, 15.663], [6.317, 4.058, 21.803], [8.064, 2.933, 21.508], [1.064, 6.724, 22.9], [7.892, 1.736, 17.812], [6.257, 1.268, 14.964], [8.065, 5.461, 21.319], [1.14, 5.401, 19.28], [0.99, 1.618, 17.648], [2.754, 9.841, 19.663], [1.063, 0.215, 21.319], [10.007, 5.202, 15.054], [6.324, 9.309, 21.798], [6.491, 8.395, 16.786], [8.184, 9.295, 14.198], [6.287, 1.629, 16.89], [2.445, 1.646, 16.403], [9.807, 1.466, 19.436], [1.434, 2.762, 15.087], [2.639, 7.092, 16.719], [3.464, 8.713, 14.676], [10.424, 1.803, 14.371], [2.91, 3.535, 13.996], [3.781, 6.906, 18.098], [0.671, 9.355, 17.626], [4.486, 5.276, 17.711], [3.011, 5.02, 15.081], [6.402, 9.766, 19.729], [7.559, 7.034, 17.996], [2.356, 10.337, 13.385], [5.761, 10.302, 17.071], [0.095, 7.163, 11.454], [8.554, 4.329, 15.547], [3.744, 1.928, 14.578], [8.547, 4.419, 17.406], [1.69, 8.921, 12.558], [10.006, 3.14, 13.176]]}, "run_times": ["melt and quench of 2 cells with the learned potential PET-MAD, 64 runs (167 atoms): 2,525 to 5,817 s each on 4 vCPUs (AMD EPYC, Intel Xeon).", "r²SCAN relaxation, 128 runs (167 atoms): 104 to 1,191 s each on 16 vCPUs (AMD EPYC, Intel Xeon).", "HSE06 single point, 4 runs (167 atoms): 773 to 1,158 s each on 16 vCPUs (Intel Xeon)."]}